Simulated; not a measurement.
{"formula": "Cu2AuSi", "space_group": "Pmmm", "property": "orbital make-up of the electronic states", "method": {"name": "r²SCAN, with Löwdin's projections of the states", "program": "our DFT code", "known_error": "In our tests on 61 crystals, our DFT code and VASP agreed within 0.05 eV on a centre and 1 point on a share nine times in ten, but another choice of orbitals often changes a share by 10 to 60% of itself, and typically moves a centre by 0.1 eV, or by 0.3 for an early metal's d and 0.7 for a metal's p."}, "notes": ["Our DFT code projects the states on free atoms' orbitals, made orthogonal by Löwdin's method, and our own script averages over energy, so counts and shares are approximate.", "A shell's centre is the mean energy of the middle 80% of its filled states, over all its element's atoms, and its marks are the means around their 10% and 90% points. Its count includes its share of the bonds, so a formally empty shell has one too.", "Energies are from the Fermi level, and states are counted down to −12 eV, or −17 for Si 3p. A shell may have gaps between its marks, so its centre is a mean and needn't be a level. Weight in a distant band can pull a mark far out, and the centre too.", "Densities of states are of both spins, and are converged to about 5%, except beside narrow peaks and in dips. Those at the Fermi level are averaged over about 0.1 eV, so beside a steep edge they take in its tail.", "These states are calculated without spin–orbit coupling, which would split Au 5d."], "caution": "Some of these results are doubtful; see the notes after them.", "structure": {"cell": {"a": 2.902, "b": 3.529, "c": 5.261}, "sites": [["Cu", "2q", 0, 0, 0.2698], ["Au", "1f", 0.5, 0.5, 0], ["Si", "1h", 0.5, 0.5, 0.5]], "relaxed_in": "r²SCAN", "starting_structure": "a calculated one from the Alexandria database"}, "values": {"filled_shells": {"Cu 3d": {"electrons_per_atom": 9.7, "centre_eV": -3.3, "lower_mark_eV": -5.1, "upper_mark_eV": -2.2}, "Au 5d": {"electrons_per_atom": 9.7, "centre_eV": -5.35, "lower_mark_eV": -6.9, "upper_mark_eV": -2.7}, "Si 3p": {"electrons_per_atom": 3.1, "centre_eV": -4.65, "lower_mark_eV": -8.4, "upper_mark_eV": -0.8}}, "states_at_the_fermi_level_per_eV_per_atom": 0.3, "mean_states_per_eV_per_atom_in_ranges_from_the_fermi_level": {"−1.5 to 0 eV": 0.37, "−0.3 to 0 eV": 0.34, "0 to 0.3 eV": 0.29, "0 to 1.5 eV": 0.26}, "shares_at_the_fermi_level_percent": {"Si 3p": 31, "Cu 3d": 16, "Au 5d": 6, "the rest": 47}, "states_at_the_fermi_level_per_eV_per_atom_of_its_element": {"Cu 3d": 0.1, "Au 5d": 0.075, "Si 3p": 0.37}}, "ground_state": {"method": "r²SCAN", "program": "our DFT code", "energy_above_hull_meV_per_atom": 98, "magnetic_order": "none"}, "notes_on_the_results": {"notes": ["Within 1.5 eV of the Fermi level the density of states, per eV and atom and averaged over about 0.1 eV, is highest (0.47) at −1.45 eV. Within 1.5 eV of the Fermi level it is lowest (0.22) at +0.65 eV.", "The rest of the states lies in shells that aren't named, such as most elements' outer s, or in no orbital, as between the atoms. At the Fermi level it is so large that the named shells are a poor description. Most metals' empty p shells aren't projected on, so their neighbours' counts and shares take in part of that weight.", "The remaining notes are on the crystal's structure and ground state.", "The crystal's relaxation began in space group P2/m with 4 atoms in the primitive cell, and ended within 0.03 Å of the higher symmetry of space group Pmmm."]}, "run_times": {"this_property": ["Our DFT code, r²SCAN single point with density of states (4 atoms, 840 k-points, 5,681-point k-mesh for the density of states): 20 s on 4 vCPUs (AMD EPYC)."]}}